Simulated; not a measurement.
{"material": "amorphous Y₀.₈B₀.₂O₁.₀₉N₀.₂₇ on GaN", "family": "amorphous insulators on GaN and silicon carbide", "design": {"channel": "GaN", "host": "Y", "guest": "B", "share": 0.2, "nitrogen": 0.2}, "what": "one periodic stack of amorphous Y₀.₈B₀.₂O₁.₀₉N₀.₂₇ and GaN(0001), with two interfaces", "formula": "Ga120Y37B9H18N134O57", "method": "Quenched from the melt with the learned potential PET-MAD, and partly relaxed in r²SCAN with the channel's inner planes held. The barriers use this stack's line-up, HSE06 edges for the channel, and dielectric-dependent PBE0 edges for the vibrating glass. The channel is two mirrored halves, whose backs are capped with hydrogen and face each other across a gap.", "check_against_measurements": {"summary": "Barriers for holes were compared with 18 photoemission values from three groups, mostly of simple oxides on GaN. A change of insulator within one group's values was 0.63 eV off, against 1.03 eV for predicting no change, but among the metal oxides alone it was hardly better than predicting no change. Barriers for electrons failed the same check (1.6 eV off, no better than no change), and oxynitrides, the interface's own dipole and the other properties are unchecked.", "properties": {"barrier for holes": {"bar": "missed, with an error in a change of 0.63 eV, where 0.5 was allowed and predicting no change gives 1.03", "least_change_taken_as_resolved": "0.65 eV"}}, "failed": {"barrier for electrons": "an error in a change of 1.63 eV, against a bar of 0.50 and 1.60 for predicting no change"}}, "known_limit": "Against 12 measured cases on GaN and SiC, ten of this method's conduction edges were within about 0.8 eV, as often high as low. MgO's was about 3 eV too low, and that of an oxide of Al and Ti 1.5 eV too high. So a change in the barrier for electrons between insulators was no better than predicting none.", "caveats": ["By our own rule, a cell is partly crystallised if its cations' strongest Bragg peak is over half a perfect crystal's. Glassy ones have 0.15 to 0.4 of it, and some lie between.", "The hybrid's gaps of these glasses can miss those of real films by about 2 eV either way. Silica's is 9.9 eV against a measured 8.9 (Afanas'ev and Stesmans, 2000), and MgO's barriers on GaN are 2.3 eV for holes and 0.1 for electrons, against a measured 1.2 and 2.8 (Supardan and colleagues, 2019)."], "quench_ps": 13.8, "partly_crystallised": false, "strongest_bragg_peak_of_the_cations": 0.292, "barriers_ev": {"electrons": 1.748, "holes": -0.267}, "r2scan_gap_at_one_k_point_ev": 1.346, "largest_force_left_ev_angstrom": 0.076, "structure_from_learned_potential": {"lattice_angstrom": [[9.567, 5.524, 0.0], [-9.567, 5.524, 0.0], [0.0, 0.0, 47.9]], "sites_fractional": [["Ga", 0.0029, 0.508, 0.5856], ["Ga", 0.1702, 0.8332, 0.5863], ["Ga", 0.0027, 0.9952, 0.5865], ["Ga", 0.1648, 0.3395, 0.5857], ["Ga", 0.34, 0.6677, 0.5846], ["Ga", 0.3348, 0.1679, 0.579], ["Ga", 0.5052, 0.5011, 0.5843], ["Ga", 0.6685, 0.8354, 0.5788], ["Ga", 0.5039, 0.0011, 0.5857], ["Ga", 0.6676, 0.3314, 0.5872], ["Ga", 0.8398, 0.6685, 0.5883], ["Ga", 0.8382, 0.1746, 0.5903], ["N", 0.1742, 0.6704, 0.5718], ["N", 0.3368, 0.0017, 0.572], ["N", 0.1663, 0.1691, 0.5732], ["N", 0.3358, 0.4978, 0.5718], ["N", 0.5033, 0.8364, 0.5706], ["N", 0.503, 0.333, 0.5715], ["N", 0.6731, 0.67, 0.5724], ["N", 0.838, 0.0059, 0.5745], ["N", 0.6723, 0.1676, 0.5734], ["N", 0.8303, 0.5003, 0.5728], ["N", 0.0028, 0.8318, 0.5723], ["N", 0.9979, 0.3355, 0.5728], ["Ga", 0.1672, 0.6668, 0.5315], ["Ga", 0.3334, 0.9983, 0.5308], ["Ga", 0.1654, 0.1673, 0.5311], ["Ga", 0.3332, 0.4996, 0.5313], ["Ga", 0.4989, 0.8335, 0.5302], ["Ga", 0.5023, 0.3343, 0.5306], ["Ga", 0.6685, 0.666, 0.5309], ["Ga", 0.8357, 0.0035, 0.5317], ["Ga", 0.6684, 0.1674, 0.5324], ["Ga", 0.8329, 0.5001, 0.5321], ["Ga", 1.0, 0.8321, 0.5318], ["Ga", 0.9987, 0.3336, 0.532], ["N", 0.0, 0.5, 0.5182], ["N", 0.1667, 0.8333, 0.5182], ["N", 0.0, 0.0, 0.5182], ["N", 0.1667, 0.3333, 0.5182], ["N", 0.3333, 0.6667, 0.5182], ["N", 0.3333, 0.1667, 0.5182], ["N", 0.5, 0.5, 0.5182], ["N", 0.6667, 0.8333, 0.5182], ["N", 0.5, 0.0, 0.5182], ["N", 0.6667, 0.3333, 0.5182], ["N", 0.8333, 0.6667, 0.5182], ["N", 0.8333, 0.1667, 0.5182], ["Ga", 0.0, 0.5, 0.4773], ["Ga", 0.1667, 0.8333, 0.4773], ["Ga", 0.0, 0.0, 0.4773], ["Ga", 0.1667, 0.3333, 0.4773], ["Ga", 0.3333, 0.6667, 0.4773], ["Ga", 0.3333, 0.1667, 0.4773], ["Ga", 0.5, 0.5, 0.4773], ["Ga", 0.6667, 0.8333, 0.4773], ["Ga", 0.5, 0.0, 0.4773], ["Ga", 0.6667, 0.3333, 0.4773], ["Ga", 0.8333, 0.6667, 0.4773], ["Ga", 0.8333, 0.1667, 0.4773], ["N", 0.1667, 0.6667, 0.464], ["N", 0.3333, 1.0, 0.464], ["N", 0.1667, 0.1667, 0.464], ["N", 0.3333, 0.5, 0.464], ["N", 0.5, 0.8333, 0.464], ["N", 0.5, 0.3333, 0.464], ["N", 0.6667, 0.6667, 0.464], ["N", 0.8333, 1.0, 0.464], ["N", 0.6667, 0.1667, 0.464], ["N", 0.8333, 0.5, 0.464], ["N", 0.0, 0.8333, 0.464], ["N", 1.0, 0.3333, 0.464], ["Ga", 0.1667, 0.6667, 0.4231], ["Ga", 0.3333, 1.0, 0.4231], ["Ga", 0.1667, 0.1667, 0.4231], ["Ga", 0.3333, 0.5, 0.4231], ["Ga", 0.5, 0.8333, 0.4231], ["Ga", 0.5, 0.3333, 0.4231], ["Ga", 0.6667, 0.6667, 0.4231], ["Ga", 0.8333, 1.0, 0.4231], ["Ga", 0.6667, 0.1667, 0.4231], ["Ga", 0.8333, 0.5, 0.4231], ["Ga", 0.0, 0.8333, 0.4231], ["Ga", 1.0, 0.3333, 0.4231], ["N", 0.0, 0.5, 0.4097], ["N", 0.1667, 0.8333, 0.4097], ["N", 0.0, 0.0, 0.4097], ["N", 0.1667, 0.3333, 0.4097], ["N", 0.3333, 0.6667, 0.4097], ["N", 0.3333, 0.1667, 0.4097], ["N", 0.5, 0.5, 0.4097], ["N", 0.6667, 0.8333, 0.4097], ["N", 0.5, 0.0, 0.4097], ["N", 0.6667, 0.3333, 0.4097], ["N", 0.8333, 0.6667, 0.4097], ["N", 0.8333, 0.1667, 0.4097], ["Ga", 0.0, 0.5, 0.3689], ["Ga", 0.1667, 0.8333, 0.3689], ["Ga", 0.0, 0.0, 0.3689], ["Ga", 0.1667, 0.3333, 0.3689], ["Ga", 0.3333, 0.6667, 0.3689], ["Ga", 0.3333, 0.1667, 0.3689], ["Ga", 0.5, 0.5, 0.3689], ["Ga", 0.6667, 0.8333, 0.3689], ["Ga", 0.5, 0.0, 0.3689], ["Ga", 0.6667, 0.3333, 0.3689], ["Ga", 0.8333, 0.6667, 0.3689], ["Ga", 0.8333, 0.1667, 0.3689], ["N", 0.1667, 0.6667, 0.3555], ["N", 0.3333, 1.0, 0.3555], ["N", 0.1667, 0.1667, 0.3555], ["N", 0.3333, 0.5, 0.3555], ["N", 0.5, 0.8333, 0.3555], ["N", 0.5, 0.3333, 0.3555], ["N", 0.6667, 0.6667, 0.3555], ["N", 0.8333, 1.0, 0.3555], ["N", 0.6667, 0.1667, 0.3555], ["N", 0.8333, 0.5, 0.3555], ["N", 0.0, 0.8333, 0.3555], ["N", 1.0, 0.3333, 0.3555], ["H", 0.3333, 1.0, 0.3342], ["H", 0.1667, 0.1667, 0.3342], ["H", 0.3333, 0.5, 0.3342], ["H", 0.5, 0.8333, 0.3342], ["H", 0.6667, 0.6667, 0.3342], ["H", 0.6667, 0.1667, 0.3342], ["H", 0.8333, 0.5, 0.3342], ["H", 0.0, 0.8333, 0.3342], ["H", 1.0, 0.3333, 0.3342], ["Ga", 0.9936, 0.5014, 0.0016], ["Ga", 0.1595, 0.8287, 0.9988], ["Ga", 0.9986, 0.0011, 0.9998], ["Ga", 0.1655, 0.3369, 0.0081], ["Ga", 0.3294, 0.6664, 0.0006], ["Ga", 0.3274, 0.1736, 0.9952], ["Ga", 0.4997, 0.5038, 0.0011], ["Ga", 0.6657, 0.8365, 0.9998], ["Ga", 0.4932, 0.9992, 0.9985], ["Ga", 0.663, 0.3352, 0.9993], ["Ga", 0.8284, 0.6675, 0.0027], ["Ga", 0.8455, 0.1721, 0.9991], ["N", 0.1635, 0.6665, 0.014], ["N", 0.3261, 0.0023, 0.0111], ["N", 0.1638, 0.1681, 0.0136], ["N", 0.3337, 0.5022, 0.0148], ["N", 0.4971, 0.835, 0.0127], ["N", 0.4954, 0.3328, 0.0127], ["N", 0.6643, 0.6697, 0.0143], ["N", 0.833, 0.0014, 0.0136], ["N", 0.6678, 0.167, 0.0112], ["N", 0.8266, 0.4988, 0.0144], ["N", 0.9979, 0.8351, 0.014], ["N", 0.0012, 0.3414, 0.0154], ["Ga", 0.1665, 0.6672, 0.0544], ["Ga", 0.3322, 0.0004, 0.0528], ["Ga", 0.167, 0.1646, 0.0548], ["Ga", 0.3353, 0.502, 0.0556], ["Ga", 0.5002, 0.8344, 0.0538], ["Ga", 0.4991, 0.3323, 0.0536], ["Ga", 0.6667, 0.6675, 0.0548], ["Ga", 0.8334, 0.0, 0.0541], ["Ga", 0.6667, 0.1664, 0.053], ["Ga", 0.8318, 0.4993, 0.0548], ["Ga", 0.0006, 0.8339, 0.0544], ["Ga", 0.9983, 0.334, 0.0559], ["N", 0.0, 0.5, 0.0676], ["N", 0.1667, 0.8333, 0.0676], ["N", 0.0, 0.0, 0.0676], ["N", 0.1667, 0.3333, 0.0676], ["N", 0.3333, 0.6667, 0.0676], ["N", 0.3333, 0.1667, 0.0676], ["N", 0.5, 0.5, 0.0676], ["N", 0.6667, 0.8333, 0.0676], ["N", 0.5, 0.0, 0.0676], ["N", 0.6667, 0.3333, 0.0676], ["N", 0.8333, 0.6667, 0.0676], ["N", 0.8333, 0.1667, 0.0676], ["Ga", 0.0, 0.5, 0.1084], ["Ga", 0.1667, 0.8333, 0.1084], ["Ga", 0.0, 0.0, 0.1084], ["Ga", 0.1667, 0.3333, 0.1084], ["Ga", 0.3333, 0.6667, 0.1084], ["Ga", 0.3333, 0.1667, 0.1084], ["Ga", 0.5, 0.5, 0.1084], ["Ga", 0.6667, 0.8333, 0.1084], ["Ga", 0.5, 0.0, 0.1084], ["Ga", 0.6667, 0.3333, 0.1084], ["Ga", 0.8333, 0.6667, 0.1084], ["Ga", 0.8333, 0.1667, 0.1084], ["N", 0.1667, 0.6667, 0.1218], ["N", 0.3333, 1.0, 0.1218], ["N", 0.1667, 0.1667, 0.1218], ["N", 0.3333, 0.5, 0.1218], ["N", 0.5, 0.8333, 0.1218], ["N", 0.5, 0.3333, 0.1218], ["N", 0.6667, 0.6667, 0.1218], ["N", 0.8333, 1.0, 0.1218], ["N", 0.6667, 0.1667, 0.1218], ["N", 0.8333, 0.5, 0.1218], ["N", 0.0, 0.8333, 0.1218], ["N", 1.0, 0.3333, 0.1218], ["Ga", 0.1667, 0.6667, 0.1627], ["Ga", 0.3333, 1.0, 0.1627], ["Ga", 0.1667, 0.1667, 0.1627], ["Ga", 0.3333, 0.5, 0.1627], ["Ga", 0.5, 0.8333, 0.1627], ["Ga", 0.5, 0.3333, 0.1627], ["Ga", 0.6667, 0.6667, 0.1627], ["Ga", 0.8333, 1.0, 0.1627], ["Ga", 0.6667, 0.1667, 0.1627], ["Ga", 0.8333, 0.5, 0.1627], ["Ga", 0.0, 0.8333, 0.1627], ["Ga", 1.0, 0.3333, 0.1627], ["N", 0.0, 0.5, 0.176], ["N", 0.1667, 0.8333, 0.176], ["N", 0.0, 0.0, 0.176], ["N", 0.1667, 0.3333, 0.176], ["N", 0.3333, 0.6667, 0.176], ["N", 0.3333, 0.1667, 0.176], ["N", 0.5, 0.5, 0.176], ["N", 0.6667, 0.8333, 0.176], ["N", 0.5, 0.0, 0.176], ["N", 0.6667, 0.3333, 0.176], ["N", 0.8333, 0.6667, 0.176], ["N", 0.8333, 0.1667, 0.176], ["Ga", 0.0, 0.5, 0.2169], ["Ga", 0.1667, 0.8333, 0.2169], ["Ga", 0.0, 0.0, 0.2169], ["Ga", 0.1667, 0.3333, 0.2169], ["Ga", 0.3333, 0.6667, 0.2169], ["Ga", 0.3333, 0.1667, 0.2169], ["Ga", 0.5, 0.5, 0.2169], ["Ga", 0.6667, 0.8333, 0.2169], ["Ga", 0.5, 0.0, 0.2169], ["Ga", 0.6667, 0.3333, 0.2169], ["Ga", 0.8333, 0.6667, 0.2169], ["Ga", 0.8333, 0.1667, 0.2169], ["N", 0.1667, 0.6667, 0.2302], ["N", 0.3333, 1.0, 0.2302], ["N", 0.1667, 0.1667, 0.2302], ["N", 0.3333, 0.5, 0.2302], ["N", 0.5, 0.8333, 0.2302], ["N", 0.5, 0.3333, 0.2302], ["N", 0.6667, 0.6667, 0.2302], ["N", 0.8333, 1.0, 0.2302], ["N", 0.6667, 0.1667, 0.2302], ["N", 0.8333, 0.5, 0.2302], ["N", 0.0, 0.8333, 0.2302], ["N", 1.0, 0.3333, 0.2302], ["H", 0.3333, 1.0, 0.2515], ["H", 0.1667, 0.1667, 0.2515], ["H", 0.3333, 0.5, 0.2515], ["H", 0.5, 0.8333, 0.2515], ["H", 0.6667, 0.6667, 0.2515], ["H", 0.6667, 0.1667, 0.2515], ["H", 0.8333, 0.5, 0.2515], ["H", 0.0, 0.8333, 0.2515], ["H", 1.0, 0.3333, 0.2515], ["B", 0.5252, 0.4751, 0.6982], ["Y", 0.2053, 0.1907, 0.71], ["Y", 0.4472, 0.9058, 0.8856], ["O", 0.0908, 0.141, 0.749], ["Y", 0.4922, 0.6751, 0.9354], ["O", 0.6963, 0.9791, 0.8501], ["Y", 0.9381, 0.8596, 0.8145], ["Y", 0.9058, 0.4923, 0.8103], ["Y", 0.664, 0.3999, 0.7517], ["Y", 0.6268, 0.8149, 0.6959], ["O", 0.8654, 0.2797, 0.8252], ["O", 0.2538, 0.8714, 0.7644], ["O", 0.0122, 0.9888, 0.6244], ["O", 0.6316, 0.8031, 0.7404], ["O", 0.4248, 0.5926, 0.8037], ["O", 0.6629, 0.8504, 0.9063], ["Y", 0.0411, 0.1601, 0.6496], ["O", 0.9695, 0.5332, 0.9632], ["O", 0.5068, 0.5016, 0.904], ["O", 0.6722, 0.8254, 0.9616], ["O", 0.4528, 0.3763, 0.8592], ["O", 0.5238, 0.4961, 0.6217], ["O", 0.0758, 0.3016, 0.6869], ["N", 0.6809, 0.2602, 0.7198], ["Y", 0.2099, 0.0504, 0.7709], ["O", 0.0437, 0.0123, 0.6833], ["Y", 0.5308, 0.464, 0.8134], ["O", 0.8067, 0.9522, 0.7973], ["Y", 0.5394, 0.7703, 0.8316], ["O", 0.514, 0.4678, 0.7631], ["N", 0.2884, 0.9622, 0.8946], ["O", 0.5066, 0.9832, 0.6231], ["O", 0.1441, 0.3401, 0.846], ["Y", 0.3541, 0.49, 0.6451], ["Y", 0.107, 0.6506, 0.7511], ["O", 0.673, 0.3909, 0.7986], ["Y", 0.1501, 0.5874, 0.9333], ["O", 0.9116, 0.7864, 0.8979], ["Y", 0.6833, 0.5006, 0.6493], ["N", 0.1314, 0.5805, 0.7929], ["Y", 0.4991, 0.3628, 0.9386], ["B", 0.8991, 0.9469, 0.6898], ["N", 0.8892, 0.0633, 0.9043], ["B", 0.6978, 0.3546, 0.6983], ["O", 0.8454, 0.6759, 0.6269], ["O", 0.0794, 0.597, 0.8899], ["O", 0.6483, 0.3128, 0.6253], ["B", 0.3656, 0.1866, 0.6628], ["O", 0.3179, 0.6363, 0.9632], ["O", 0.9971, 0.6963, 0.8324], ["B", 0.9824, 0.6667, 0.9609], ["B", 0.4749, 0.4882, 0.8758], ["B", 0.9111, 0.7185, 0.7632], ["N", 0.969, 0.8549, 0.7667], ["Y", 0.008, 0.4277, 0.6547], ["O", 0.8239, 0.8098, 0.6806], ["Y", 0.3569, 0.9433, 0.7121], ["O", 0.5313, 0.5747, 0.6782], ["O", 0.853, 0.189, 0.6306], ["N", 0.8987, 0.2154, 0.9618], ["O", 0.8592, 0.6734, 0.9631], ["O", 0.9876, 0.0232, 0.8491], ["B", 0.4105, 0.4539, 0.7455], ["N", 0.2904, 0.2471, 0.6597], ["Y", 0.6366, 0.1379, 0.6524], ["Y", 0.9235, 0.1806, 0.8586], ["O", 0.4863, 0.0083, 0.9595], ["O", 0.159, 0.4087, 0.9137], ["Y", 0.7981, 0.8495, 0.8711], ["O", 0.3531, 0.7119, 0.9083], ["Y", 0.7198, 0.0847, 0.8015], ["O", 0.3249, 0.7235, 0.7279], ["O", 0.817, 0.1524, 0.7609], ["O", 0.4965, 0.889, 0.798], ["Y", 0.2492, 0.8153, 0.8107], ["O", 0.0075, 0.0085, 0.9612], ["N", 0.3105, 0.1891, 0.956], ["O", 0.1936, 0.8341, 0.6824], ["O", 0.0367, 0.4632, 0.7261], ["O", 0.6556, 0.3324, 0.96], ["N", 0.8355, 0.0193, 0.7022], ["Y", 0.2057, 0.4205, 0.7987], ["O", 0.4566, 0.5934, 0.8642], ["Y", 0.2326, 0.5406, 0.8735], ["O", 0.7919, 0.3691, 0.6751], ["Y", 0.2345, 0.5088, 0.7099], ["O", 0.3103, 0.285, 0.8046], ["Y", 0.4479, 0.7293, 0.7649], ["O", 0.6638, 0.0684, 0.9055], ["N", 0.8763, 0.585, 0.7625], ["Y", 0.0551, 0.2045, 0.9363], ["Y", 0.2861, 0.9861, 0.9405], ["O", 0.2321, 0.5799, 0.6679], ["O", 0.7143, 0.7098, 0.834], ["O", 0.1872, 0.85, 0.6239], ["O", 0.3823, 0.6735, 0.6213], ["B", 0.7417, 0.0007, 0.906], ["Y", 0.858, 0.9775, 0.7525], ["O", 0.5112, 0.9204, 0.6805], ["Y", 0.0284, 0.837, 0.6532], ["N", 0.6373, 0.4458, 0.6973], ["Y", 0.2325, 0.168, 0.8428], ["O", 0.1489, 0.3532, 0.6243], ["Y", 0.3277, 0.8039, 0.6488], ["O", 0.306, 0.481, 0.7551], ["N", 0.401, 0.4226, 0.7162], ["O", 0.5076, 0.5217, 0.963], ["N", 0.1874, 0.9834, 0.817], ["N", 0.1196, 0.7845, 0.9587], ["O", 0.3158, 0.1014, 0.7295], ["Y", 0.0838, 0.7807, 0.8762], ["O", 0.3403, 0.7657, 0.8496], ["Y", 0.8526, 0.8458, 0.9378], ["Y", 0.6981, 0.171, 0.9462], ["Y", 0.8757, 0.2443, 0.7199], ["O", 0.435, 0.1252, 0.6689], ["O", 0.0086, 0.5428, 0.6223]]}, "structure_after_r2scan": {"lattice_angstrom": [[9.567, 5.524, 0.0], [-9.567, 5.524, 0.0], [0.0, 0.0, 47.9]], "sites_fractional": [["Ga", 0.0028, 0.5071, 0.5859], ["Ga", 0.1701, 0.8325, 0.5866], ["Ga", 0.0016, 0.9933, 0.5865], ["Ga", 0.1636, 0.3376, 0.5858], ["Ga", 0.3391, 0.6665, 0.5851], ["Ga", 0.3348, 0.1677, 0.5797], ["Ga", 0.5042, 0.5003, 0.5845], ["Ga", 0.6672, 0.8345, 0.5796], ["Ga", 0.5039, 0.0004, 0.5864], ["Ga", 0.6664, 0.3301, 0.5874], ["Ga", 0.8388, 0.667, 0.5883], ["Ga", 0.8368, 0.1733, 0.5905], ["N", 0.174, 0.6699, 0.5718], ["N", 0.3371, 0.0016, 0.5722], ["N", 0.1657, 0.1676, 0.5732], ["N", 0.3349, 0.4969, 0.5718], ["N", 0.5024, 0.8354, 0.5708], ["N", 0.5025, 0.3326, 0.5714], ["N", 0.6725, 0.6696, 0.5724], ["N", 0.8371, 0.0046, 0.5743], ["N", 0.6713, 0.1665, 0.5734], ["N", 0.8302, 0.4991, 0.5728], ["N", 0.0026, 0.8305, 0.5723], ["N", 0.9972, 0.3348, 0.5728], ["Ga", 0.1673, 0.6669, 0.5317], ["Ga", 0.3336, 0.9984, 0.5313], ["Ga", 0.1654, 0.1673, 0.5315], ["Ga", 0.333, 0.4995, 0.5315], ["Ga", 0.4988, 0.8335, 0.5306], ["Ga", 0.5021, 0.3342, 0.5309], ["Ga", 0.6685, 0.6662, 0.5313], ["Ga", 0.8353, 0.0033, 0.532], ["Ga", 0.6683, 0.1672, 0.5327], ["Ga", 0.8328, 0.4999, 0.5324], ["Ga", 0.0, 0.8319, 0.532], ["Ga", 0.9985, 0.3335, 0.5323], ["N", 0.0, 0.5, 0.5182], ["N", 0.1667, 0.8333, 0.5182], ["N", 0.0, 0.0, 0.5182], ["N", 0.1667, 0.3333, 0.5182], ["N", 0.3333, 0.6667, 0.5182], ["N", 0.3333, 0.1667, 0.5182], ["N", 0.5, 0.5, 0.5182], ["N", 0.6667, 0.8333, 0.5182], ["N", 0.5, 0.0, 0.5182], ["N", 0.6667, 0.3333, 0.5182], ["N", 0.8333, 0.6667, 0.5182], ["N", 0.8333, 0.1667, 0.5182], ["Ga", 0.0, 0.5, 0.4773], ["Ga", 0.1667, 0.8333, 0.4773], ["Ga", 0.0, 0.0, 0.4773], ["Ga", 0.1667, 0.3333, 0.4773], ["Ga", 0.3333, 0.6667, 0.4773], ["Ga", 0.3333, 0.1667, 0.4773], ["Ga", 0.5, 0.5, 0.4773], ["Ga", 0.6667, 0.8333, 0.4773], ["Ga", 0.5, 0.0, 0.4773], ["Ga", 0.6667, 0.3333, 0.4773], ["Ga", 0.8333, 0.6667, 0.4773], ["Ga", 0.8333, 0.1667, 0.4773], ["N", 0.1667, 0.6667, 0.464], ["N", 0.3333, 1.0, 0.464], ["N", 0.1667, 0.1667, 0.464], ["N", 0.3333, 0.5, 0.464], ["N", 0.5, 0.8333, 0.464], ["N", 0.5, 0.3333, 0.464], ["N", 0.6667, 0.6667, 0.464], ["N", 0.8333, 1.0, 0.464], ["N", 0.6667, 0.1667, 0.464], ["N", 0.8333, 0.5, 0.464], ["N", 0.0, 0.8333, 0.464], ["N", 1.0, 0.3333, 0.464], ["Ga", 0.1667, 0.6667, 0.4231], ["Ga", 0.3333, 1.0, 0.4231], ["Ga", 0.1667, 0.1667, 0.4231], ["Ga", 0.3333, 0.5, 0.4231], ["Ga", 0.5, 0.8333, 0.4231], ["Ga", 0.5, 0.3333, 0.4231], ["Ga", 0.6667, 0.6667, 0.4231], ["Ga", 0.8333, 1.0, 0.4231], ["Ga", 0.6667, 0.1667, 0.4231], ["Ga", 0.8333, 0.5, 0.4231], ["Ga", 0.0, 0.8333, 0.4231], ["Ga", 1.0, 0.3333, 0.4231], ["N", 0.0, 0.5, 0.4097], ["N", 0.1667, 0.8333, 0.4097], ["N", 0.0, 0.0, 0.4097], ["N", 0.1667, 0.3333, 0.4097], ["N", 0.3333, 0.6667, 0.4097], ["N", 0.3333, 0.1667, 0.4097], ["N", 0.5, 0.5, 0.4097], ["N", 0.6667, 0.8333, 0.4097], ["N", 0.5, 0.0, 0.4097], ["N", 0.6667, 0.3333, 0.4097], ["N", 0.8333, 0.6667, 0.4097], ["N", 0.8333, 0.1667, 0.4097], ["Ga", 0.0, 0.5, 0.3689], ["Ga", 0.1667, 0.8333, 0.3689], ["Ga", 0.0, 0.0, 0.3689], ["Ga", 0.1667, 0.3333, 0.3689], ["Ga", 0.3333, 0.6667, 0.3689], ["Ga", 0.3333, 0.1667, 0.3689], ["Ga", 0.5, 0.5, 0.3689], ["Ga", 0.6667, 0.8333, 0.3689], ["Ga", 0.5, 0.0, 0.3689], ["Ga", 0.6667, 0.3333, 0.3689], ["Ga", 0.8333, 0.6667, 0.3689], ["Ga", 0.8333, 0.1667, 0.3689], ["N", 0.1667, 0.6667, 0.3555], ["N", 0.3333, 1.0, 0.3555], ["N", 0.1667, 0.1667, 0.3555], ["N", 0.3333, 0.5, 0.3555], ["N", 0.5, 0.8333, 0.3555], ["N", 0.5, 0.3333, 0.3555], ["N", 0.6667, 0.6667, 0.3555], ["N", 0.8333, 1.0, 0.3555], ["N", 0.6667, 0.1667, 0.3555], ["N", 0.8333, 0.5, 0.3555], ["N", 0.0, 0.8333, 0.3555], ["N", 1.0, 0.3333, 0.3555], ["H", 0.3333, 1.0, 0.3342], ["H", 0.1667, 0.1667, 0.3342], ["H", 0.3333, 0.5, 0.3342], ["H", 0.5, 0.8333, 0.3342], ["H", 0.6667, 0.6667, 0.3342], ["H", 0.6667, 0.1667, 0.3342], ["H", 0.8333, 0.5, 0.3342], ["H", 0.0, 0.8333, 0.3342], ["H", 1.0, 0.3333, 0.3342], ["Ga", 0.9948, 0.4999, 0.0014], ["Ga", 0.1604, 0.8279, 0.9988], ["Ga", 0.9985, 0.9992, 0.9993], ["Ga", 0.166, 0.3351, 0.0072], ["Ga", 0.3304, 0.6649, 0.0001], ["Ga", 0.3277, 0.1701, 0.995], ["Ga", 0.5004, 0.5013, 0.0006], ["Ga", 0.6661, 0.8338, 0.9993], ["Ga", 0.4945, 0.9977, 0.9986], ["Ga", 0.6641, 0.3325, 0.9989], ["Ga", 0.8292, 0.6657, 0.0024], ["Ga", 0.8451, 0.1703, 0.9987], ["N", 0.1645, 0.6651, 0.0139], ["N", 0.3272, 0.9999, 0.0113], ["N", 0.164, 0.1663, 0.0134], ["N", 0.3345, 0.5005, 0.0145], ["N", 0.498, 0.833, 0.0127], ["N", 0.4968, 0.3311, 0.0125], ["N", 0.6652, 0.6675, 0.0141], ["N", 0.833, 0.9994, 0.0134], ["N", 0.6682, 0.1653, 0.0116], ["N", 0.8276, 0.4972, 0.0142], ["N", 0.9983, 0.8337, 0.0139], ["N", 0.0017, 0.3398, 0.0151], ["Ga", 0.1667, 0.6671, 0.0542], ["Ga", 0.3322, 0.0001, 0.0528], ["Ga", 0.1669, 0.1645, 0.0544], ["Ga", 0.3351, 0.5017, 0.0552], ["Ga", 0.5003, 0.8341, 0.0536], ["Ga", 0.4993, 0.3321, 0.0533], ["Ga", 0.6667, 0.6673, 0.0545], ["Ga", 0.8333, 0.9997, 0.0537], ["Ga", 0.6667, 0.1663, 0.053], ["Ga", 0.8317, 0.499, 0.0546], ["Ga", 0.0005, 0.8339, 0.0542], ["Ga", 0.9986, 0.334, 0.0555], ["N", 0.0, 0.5, 0.0676], ["N", 0.1667, 0.8333, 0.0676], ["N", 0.0, 0.0, 0.0676], ["N", 0.1667, 0.3333, 0.0676], ["N", 0.3333, 0.6667, 0.0676], ["N", 0.3333, 0.1667, 0.0676], ["N", 0.5, 0.5, 0.0676], ["N", 0.6667, 0.8333, 0.0676], ["N", 0.5, 0.0, 0.0676], ["N", 0.6667, 0.3333, 0.0676], ["N", 0.8333, 0.6667, 0.0676], ["N", 0.8333, 0.1667, 0.0676], ["Ga", 0.0, 0.5, 0.1084], ["Ga", 0.1667, 0.8333, 0.1084], ["Ga", 0.0, 0.0, 0.1084], ["Ga", 0.1667, 0.3333, 0.1084], ["Ga", 0.3333, 0.6667, 0.1084], ["Ga", 0.3333, 0.1667, 0.1084], ["Ga", 0.5, 0.5, 0.1084], ["Ga", 0.6667, 0.8333, 0.1084], ["Ga", 0.5, 0.0, 0.1084], ["Ga", 0.6667, 0.3333, 0.1084], ["Ga", 0.8333, 0.6667, 0.1084], ["Ga", 0.8333, 0.1667, 0.1084], ["N", 0.1667, 0.6667, 0.1218], ["N", 0.3333, 1.0, 0.1218], ["N", 0.1667, 0.1667, 0.1218], ["N", 0.3333, 0.5, 0.1218], ["N", 0.5, 0.8333, 0.1218], ["N", 0.5, 0.3333, 0.1218], ["N", 0.6667, 0.6667, 0.1218], ["N", 0.8333, 1.0, 0.1218], ["N", 0.6667, 0.1667, 0.1218], ["N", 0.8333, 0.5, 0.1218], ["N", 0.0, 0.8333, 0.1218], ["N", 1.0, 0.3333, 0.1218], ["Ga", 0.1667, 0.6667, 0.1627], ["Ga", 0.3333, 1.0, 0.1627], ["Ga", 0.1667, 0.1667, 0.1627], ["Ga", 0.3333, 0.5, 0.1627], ["Ga", 0.5, 0.8333, 0.1627], ["Ga", 0.5, 0.3333, 0.1627], ["Ga", 0.6667, 0.6667, 0.1627], ["Ga", 0.8333, 1.0, 0.1627], ["Ga", 0.6667, 0.1667, 0.1627], ["Ga", 0.8333, 0.5, 0.1627], ["Ga", 0.0, 0.8333, 0.1627], ["Ga", 1.0, 0.3333, 0.1627], ["N", 0.0, 0.5, 0.176], ["N", 0.1667, 0.8333, 0.176], ["N", 0.0, 0.0, 0.176], ["N", 0.1667, 0.3333, 0.176], ["N", 0.3333, 0.6667, 0.176], ["N", 0.3333, 0.1667, 0.176], ["N", 0.5, 0.5, 0.176], ["N", 0.6667, 0.8333, 0.176], ["N", 0.5, 0.0, 0.176], ["N", 0.6667, 0.3333, 0.176], ["N", 0.8333, 0.6667, 0.176], ["N", 0.8333, 0.1667, 0.176], ["Ga", 0.0, 0.5, 0.2169], ["Ga", 0.1667, 0.8333, 0.2169], ["Ga", 0.0, 0.0, 0.2169], ["Ga", 0.1667, 0.3333, 0.2169], ["Ga", 0.3333, 0.6667, 0.2169], ["Ga", 0.3333, 0.1667, 0.2169], ["Ga", 0.5, 0.5, 0.2169], ["Ga", 0.6667, 0.8333, 0.2169], ["Ga", 0.5, 0.0, 0.2169], ["Ga", 0.6667, 0.3333, 0.2169], ["Ga", 0.8333, 0.6667, 0.2169], ["Ga", 0.8333, 0.1667, 0.2169], ["N", 0.1667, 0.6667, 0.2302], ["N", 0.3333, 1.0, 0.2302], ["N", 0.1667, 0.1667, 0.2302], ["N", 0.3333, 0.5, 0.2302], ["N", 0.5, 0.8333, 0.2302], ["N", 0.5, 0.3333, 0.2302], ["N", 0.6667, 0.6667, 0.2302], ["N", 0.8333, 1.0, 0.2302], ["N", 0.6667, 0.1667, 0.2302], ["N", 0.8333, 0.5, 0.2302], ["N", 0.0, 0.8333, 0.2302], ["N", 1.0, 0.3333, 0.2302], ["H", 0.3333, 1.0, 0.2515], ["H", 0.1667, 0.1667, 0.2515], ["H", 0.3333, 0.5, 0.2515], ["H", 0.5, 0.8333, 0.2515], ["H", 0.6667, 0.6667, 0.2515], ["H", 0.6667, 0.1667, 0.2515], ["H", 0.8333, 0.5, 0.2515], ["H", 0.0, 0.8333, 0.2515], ["H", 1.0, 0.3333, 0.2515], ["B", 0.5208, 0.4656, 0.6982], ["Y", 0.2049, 0.177, 0.7097], ["Y", 0.4426, 0.8948, 0.8838], ["O", 0.0858, 0.1241, 0.7479], ["Y", 0.4911, 0.6657, 0.9345], ["O", 0.6894, 0.9603, 0.8497], ["Y", 0.9339, 0.8411, 0.8138], ["Y", 0.897, 0.4735, 0.8088], ["Y", 0.654, 0.3772, 0.7502], ["Y", 0.6222, 0.8057, 0.6957], ["O", 0.8603, 0.2617, 0.8238], ["O", 0.2534, 0.8593, 0.7632], ["O", 0.0073, 0.9829, 0.6241], ["O", 0.6282, 0.7876, 0.74], ["O", 0.4183, 0.5717, 0.8033], ["O", 0.6661, 0.837, 0.9063], ["Y", 0.0369, 0.1541, 0.6498], ["O", 0.9735, 0.5326, 0.9631], ["O", 0.5034, 0.4826, 0.9026], ["O", 0.6705, 0.817, 0.9614], ["O", 0.4458, 0.3589, 0.8576], ["O", 0.5206, 0.4939, 0.6217], ["O", 0.0693, 0.2931, 0.6862], ["N", 0.6805, 0.2472, 0.7163], ["Y", 0.2058, 0.0359, 0.7708], ["O", 0.0393, 0.0032, 0.6827], ["Y", 0.52, 0.4389, 0.8115], ["O", 0.8147, 0.9461, 0.797], ["Y", 0.5312, 0.7489, 0.8313], ["O", 0.5082, 0.4501, 0.7621], ["N", 0.2846, 0.9504, 0.894], ["O", 0.509, 0.9806, 0.6236], ["O", 0.1395, 0.3248, 0.8457], ["Y", 0.3503, 0.4848, 0.6454], ["Y", 0.0994, 0.6375, 0.7503], ["O", 0.6607, 0.3627, 0.797], ["Y", 0.1523, 0.5837, 0.9326], ["O", 0.9114, 0.7765, 0.8975], ["Y", 0.6801, 0.4984, 0.6497], ["N", 0.1265, 0.5654, 0.7918], ["Y", 0.4991, 0.3548, 0.9383], ["B", 0.894, 0.9362, 0.689], ["N", 0.8851, 0.0569, 0.9034], ["B", 0.6981, 0.3499, 0.6967], ["O", 0.8432, 0.6717, 0.6265], ["O", 0.078, 0.5889, 0.8899], ["O", 0.6426, 0.3088, 0.625], ["B", 0.3596, 0.1799, 0.6609], ["O", 0.3202, 0.633, 0.9629], ["O", 0.9864, 0.675, 0.8317], ["B", 0.9852, 0.6654, 0.9609], ["B", 0.4678, 0.4695, 0.8746], ["B", 0.9018, 0.6976, 0.763], ["N", 0.9644, 0.8352, 0.7659], ["Y", 0.0056, 0.4243, 0.655], ["O", 0.8192, 0.7995, 0.6794], ["Y", 0.3537, 0.9298, 0.7135], ["O", 0.5266, 0.5661, 0.6783], ["O", 0.8495, 0.1856, 0.6303], ["N", 0.8963, 0.2113, 0.9614], ["O", 0.8619, 0.6717, 0.9632], ["O", 0.9859, 0.0051, 0.849], ["B", 0.4028, 0.4357, 0.7449], ["N", 0.2843, 0.2409, 0.6586], ["Y", 0.6339, 0.1367, 0.6535], ["Y", 0.9197, 0.162, 0.8568], ["O", 0.4882, 0.0037, 0.9599], ["O", 0.1611, 0.4038, 0.914], ["Y", 0.7935, 0.8337, 0.8702], ["O", 0.3536, 0.7036, 0.9075], ["Y", 0.7136, 0.0664, 0.8006], ["O", 0.3218, 0.7092, 0.7279], ["O", 0.8046, 0.1319, 0.7598], ["O", 0.4927, 0.8677, 0.7974], ["Y", 0.2438, 0.7966, 0.8096], ["O", 0.0039, 0.0047, 0.9609], ["N", 0.3122, 0.1815, 0.956], ["O", 0.1902, 0.8269, 0.6829], ["O", 0.0324, 0.451, 0.7257], ["O", 0.6561, 0.3251, 0.9598], ["N", 0.8301, 0.0071, 0.7017], ["Y", 0.1976, 0.4032, 0.7983], ["O", 0.4475, 0.5747, 0.8639], ["Y", 0.2267, 0.5271, 0.873], ["O", 0.7911, 0.3746, 0.6729], ["Y", 0.2297, 0.4964, 0.7098], ["O", 0.2996, 0.2633, 0.8033], ["Y", 0.4434, 0.7086, 0.7644], ["O", 0.6528, 0.0481, 0.9052], ["N", 0.8657, 0.5632, 0.7622], ["Y", 0.0487, 0.1966, 0.9351], ["Y", 0.2884, 0.9796, 0.9396], ["O", 0.2292, 0.574, 0.6681], ["O", 0.7091, 0.6959, 0.8336], ["O", 0.1888, 0.8504, 0.624], ["O", 0.3813, 0.6712, 0.6216], ["B", 0.7372, 0.9872, 0.9054], ["Y", 0.8545, 0.9605, 0.7519], ["O", 0.5064, 0.9142, 0.6811], ["Y", 0.026, 0.831, 0.6531], ["N", 0.6349, 0.4394, 0.6975], ["Y", 0.2275, 0.1481, 0.8422], ["O", 0.1461, 0.3481, 0.624], ["Y", 0.3265, 0.8009, 0.6495], ["O", 0.298, 0.4611, 0.7548], ["N", 0.3945, 0.4092, 0.7154], ["O", 0.508, 0.5143, 0.9626], ["N", 0.1831, 0.9636, 0.8169], ["N", 0.1218, 0.7838, 0.9589], ["O", 0.32, 0.095, 0.7301], ["Y", 0.0803, 0.77, 0.8748], ["O", 0.3324, 0.7477, 0.8489], ["Y", 0.8523, 0.8396, 0.9369], ["Y", 0.6959, 0.1628, 0.9446], ["Y", 0.8738, 0.2295, 0.7196], ["O", 0.4281, 0.1176, 0.667], ["O", 0.0132, 0.5424, 0.6224]]}, "definitions": "The barrier for holes is the channel's valence edge less the insulator's, and that for electrons is the insulator's conduction edge less the channel's. By our own rule, the glass's valence edge passes over one filled level for every 20 anions, which in oxides usually puts it 0.2 to 0.7 eV under the highest, and with nitrogen can put it further. Its conduction edge passes over up to as many empty levels that are spread over fewer than ten atoms.", "run_times": ["r²SCAN and HSE06 on the channel's crystal (4 atoms): 11 s on 16 vCPUs (Intel Xeon).", "melt, quench and vibrations of the glass with PET-MAD, 6 runs (104 atoms): 889 to 1,071 s each on 4 vCPUs (Intel Xeon).", "r²SCAN relaxation of the glass in the DFT code, 6 runs (104 atoms): 426 to 1,480 s each on 16 vCPUs (Intel Xeon).", "levels of the glass in the DFT code, once with HSE06 and twice with dielectric-dependent PBE0, 6 runs (104 atoms): 268 to 472 s each on 16 vCPUs (Intel Xeon).", "melt and quench of the insulator on the channel with PET-MAD, 10 runs (285 atoms): 493 to 1,374 s each on 16 vCPUs (AMD EPYC, Intel Xeon).", "r²SCAN relaxation of the stack in the DFT code, 10 runs (375 atoms): 441 to 1,314 s each on 16 vCPUs (Intel Xeon)."]}